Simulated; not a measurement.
{"material": "amorphous Ga₀.₅Si₀.₅O₁.₅N₀.₁₇ on GaN", "family": "amorphous insulators on GaN and silicon carbide", "design": {"channel": "GaN", "host": "Si", "guest": "Ga", "share": 0.5, "nitrogen": 0.1}, "what": "one periodic stack of amorphous Ga₀.₅Si₀.₅O₁.₅N₀.₁₇ and GaN(0001), with two interfaces", "formula": "Ga144H18N128O81Si24", "method": "Quenched from the melt with the learned potential PET-MAD, and partly relaxed in r²SCAN with the channel's inner planes held. The barriers use this stack's line-up, HSE06 edges for the channel, and dielectric-dependent PBE0 edges for the vibrating glass. The channel is two mirrored halves, whose backs are capped with hydrogen and face each other across a gap.", "check_against_measurements": {"summary": "Barriers for holes were compared with 18 photoemission values from three groups, mostly of simple oxides on GaN. A change of insulator within one group's values was 0.63 eV off, against 1.03 eV for predicting no change, but among the metal oxides alone it was hardly better than predicting no change. Barriers for electrons failed the same check (1.6 eV off, no better than no change), and oxynitrides, the interface's own dipole and the other properties are unchecked.", "properties": {"barrier for holes": {"bar": "missed, with an error in a change of 0.63 eV, where 0.5 was allowed and predicting no change gives 1.03", "least_change_taken_as_resolved": "0.65 eV"}}, "failed": {"barrier for electrons": "an error in a change of 1.63 eV, against a bar of 0.50 and 1.60 for predicting no change"}}, "known_limit": "Against 12 measured cases on GaN and SiC, ten of this method's conduction edges were within about 0.8 eV, as often high as low. MgO's was about 3 eV too low, and that of an oxide of Al and Ti 1.5 eV too high. So a change in the barrier for electrons between insulators was no better than predicting none.", "caveats": ["By our own rule, a cell is partly crystallised if its cations' strongest Bragg peak is over half a perfect crystal's. Glassy ones have 0.15 to 0.4 of it, and some lie between.", "The hybrid's gaps of these glasses can miss those of real films by about 2 eV either way. Silica's is 9.9 eV against a measured 8.9 (Afanas'ev and Stesmans, 2000), and MgO's barriers on GaN are 2.3 eV for holes and 0.1 for electrons, against a measured 1.2 and 2.8 (Supardan and colleagues, 2019)."], "against_photoemission": "This very pair wasn't compared. In the check's Ga₂O₃ on GaN, the insulator's conduction edge over the channel's valence edge is 0.38 eV below one group's measured value, and the barrier for holes is within 0.1 eV of one group's measured value. In the check's SiO₂ on GaN, the barrier for holes is within 0.1 eV of the median of 2 series of measurements (whose values span 1.2 eV). Nitrogen moves the valence edge, and this design may miss by another amount.", "quench_ps": 13.8, "partly_crystallised": false, "strongest_bragg_peak_of_the_cations": 0.265, "barriers_ev": {"electrons": 2.143, "holes": 1.06}, "r2scan_gap_at_one_k_point_ev": 0.135, "largest_force_left_ev_angstrom": 0.102, "structure_from_learned_potential": {"lattice_angstrom": [[9.567, 5.524, 0.0], [-9.567, 5.524, 0.0], [0.0, 0.0, 48.926]], "sites_fractional": [["Ga", 0.9886, 0.4941, 0.5734], ["Ga", 0.1642, 0.83, 0.5729], ["Ga", 0.9991, 0.9975, 0.5718], ["Ga", 0.1606, 0.3254, 0.5729], ["Ga", 0.3237, 0.6607, 0.5744], ["Ga", 0.3279, 0.1669, 0.5737], ["Ga", 0.4937, 0.4997, 0.5755], ["Ga", 0.661, 0.8329, 0.5743], ["Ga", 0.4992, 0.0005, 0.5717], ["Ga", 0.6602, 0.3309, 0.5726], ["Ga", 0.83, 0.6642, 0.5723], ["Ga", 0.8304, 0.1637, 0.5724], ["N", 0.1585, 0.6609, 0.5608], ["N", 0.3305, 0.9984, 0.5608], ["N", 0.1628, 0.1625, 0.5587], ["N", 0.3267, 0.4972, 0.561], ["N", 0.4907, 0.8277, 0.5608], ["N", 0.4948, 0.3346, 0.5605], ["N", 0.6616, 0.6665, 0.5615], ["N", 0.831, 0.9968, 0.5604], ["N", 0.6662, 0.1669, 0.5593], ["N", 0.8258, 0.4961, 0.5595], ["N", 0.9994, 0.8316, 0.5598], ["N", 0.9959, 0.3306, 0.5603], ["Ga", 0.1658, 0.6657, 0.5205], ["Ga", 0.3329, 0.0002, 0.5204], ["Ga", 0.1667, 0.1664, 0.5197], ["Ga", 0.3329, 0.4998, 0.5209], ["Ga", 0.4986, 0.832, 0.5206], ["Ga", 0.4992, 0.334, 0.5207], ["Ga", 0.6655, 0.6664, 0.521], ["Ga", 0.8331, 0.9994, 0.5203], ["Ga", 0.6672, 0.1674, 0.5198], ["Ga", 0.8325, 0.4993, 0.52], ["Ga", 0.0002, 0.8331, 0.52], ["Ga", 0.9998, 0.3331, 0.5204], ["N", 0.0, 0.5, 0.5073], ["N", 0.1667, 0.8333, 0.5073], ["N", 0.0, 0.0, 0.5073], ["N", 0.1667, 0.3333, 0.5073], ["N", 0.3333, 0.6667, 0.5073], ["N", 0.3333, 0.1667, 0.5073], ["N", 0.5, 0.5, 0.5073], ["N", 0.6667, 0.8333, 0.5073], ["N", 0.5, 0.0, 0.5073], ["N", 0.6667, 0.3333, 0.5073], ["N", 0.8333, 0.6667, 0.5073], ["N", 0.8333, 0.1667, 0.5073], ["Ga", 0.0, 0.5, 0.4673], ["Ga", 0.1667, 0.8333, 0.4673], ["Ga", 0.0, 0.0, 0.4673], ["Ga", 0.1667, 0.3333, 0.4673], ["Ga", 0.3333, 0.6667, 0.4673], ["Ga", 0.3333, 0.1667, 0.4673], ["Ga", 0.5, 0.5, 0.4673], ["Ga", 0.6667, 0.8333, 0.4673], ["Ga", 0.5, 0.0, 0.4673], ["Ga", 0.6667, 0.3333, 0.4673], ["Ga", 0.8333, 0.6667, 0.4673], ["Ga", 0.8333, 0.1667, 0.4673], ["N", 0.1667, 0.6667, 0.4542], ["N", 0.3333, 1.0, 0.4542], ["N", 0.1667, 0.1667, 0.4542], ["N", 0.3333, 0.5, 0.4542], ["N", 0.5, 0.8333, 0.4542], ["N", 0.5, 0.3333, 0.4542], ["N", 0.6667, 0.6667, 0.4542], ["N", 0.8333, 1.0, 0.4542], ["N", 0.6667, 0.1667, 0.4542], ["N", 0.8333, 0.5, 0.4542], ["N", 0.0, 0.8333, 0.4542], ["N", 1.0, 0.3333, 0.4542], ["Ga", 0.1667, 0.6667, 0.4142], ["Ga", 0.3333, 1.0, 0.4142], ["Ga", 0.1667, 0.1667, 0.4142], ["Ga", 0.3333, 0.5, 0.4142], ["Ga", 0.5, 0.8333, 0.4142], ["Ga", 0.5, 0.3333, 0.4142], ["Ga", 0.6667, 0.6667, 0.4142], ["Ga", 0.8333, 1.0, 0.4142], ["Ga", 0.6667, 0.1667, 0.4142], ["Ga", 0.8333, 0.5, 0.4142], ["Ga", 0.0, 0.8333, 0.4142], ["Ga", 1.0, 0.3333, 0.4142], ["N", 0.0, 0.5, 0.4011], ["N", 0.1667, 0.8333, 0.4011], ["N", 0.0, 0.0, 0.4011], ["N", 0.1667, 0.3333, 0.4011], ["N", 0.3333, 0.6667, 0.4011], ["N", 0.3333, 0.1667, 0.4011], ["N", 0.5, 0.5, 0.4011], ["N", 0.6667, 0.8333, 0.4011], ["N", 0.5, 0.0, 0.4011], ["N", 0.6667, 0.3333, 0.4011], ["N", 0.8333, 0.6667, 0.4011], ["N", 0.8333, 0.1667, 0.4011], ["Ga", 0.0, 0.5, 0.3611], ["Ga", 0.1667, 0.8333, 0.3611], ["Ga", 0.0, 0.0, 0.3611], ["Ga", 0.1667, 0.3333, 0.3611], ["Ga", 0.3333, 0.6667, 0.3611], ["Ga", 0.3333, 0.1667, 0.3611], ["Ga", 0.5, 0.5, 0.3611], ["Ga", 0.6667, 0.8333, 0.3611], ["Ga", 0.5, 0.0, 0.3611], ["Ga", 0.6667, 0.3333, 0.3611], ["Ga", 0.8333, 0.6667, 0.3611], ["Ga", 0.8333, 0.1667, 0.3611], ["N", 0.1667, 0.6667, 0.348], ["N", 0.3333, 1.0, 0.348], ["N", 0.1667, 0.1667, 0.348], ["N", 0.3333, 0.5, 0.348], ["N", 0.5, 0.8333, 0.348], ["N", 0.5, 0.3333, 0.348], ["N", 0.6667, 0.6667, 0.348], ["N", 0.8333, 1.0, 0.348], ["N", 0.6667, 0.1667, 0.348], ["N", 0.8333, 0.5, 0.348], ["N", 0.0, 0.8333, 0.348], ["N", 1.0, 0.3333, 0.348], ["H", 0.3333, 1.0, 0.3272], ["H", 0.1667, 0.1667, 0.3272], ["H", 0.3333, 0.5, 0.3272], ["H", 0.5, 0.8333, 0.3272], ["H", 0.6667, 0.6667, 0.3272], ["H", 0.6667, 0.1667, 0.3272], ["H", 0.8333, 0.5, 0.3272], ["H", 0.0, 0.8333, 0.3272], ["H", 1.0, 0.3333, 0.3272], ["Ga", 0.0004, 0.4987, 0.9988], ["Ga", 0.174, 0.83, 0.0012], ["Ga", 0.0118, 0.0032, 0.0013], ["Ga", 0.1704, 0.3367, 0.0011], ["Ga", 0.3356, 0.6646, 0.0023], ["Ga", 0.3413, 0.1704, 0.0044], ["Ga", 0.4991, 0.4968, 0.0008], ["Ga", 0.6717, 0.8303, 0.9982], ["Ga", 0.5038, 0.9956, 0.9978], ["Ga", 0.6684, 0.3347, 0.0013], ["Ga", 0.836, 0.668, 0.9995], ["Ga", 0.8372, 0.1646, 0.9998], ["N", 0.1651, 0.6627, 0.014], ["N", 0.3393, 0.9989, 0.0134], ["N", 0.1733, 0.1699, 0.0148], ["N", 0.3365, 0.4999, 0.0142], ["N", 0.5085, 0.8327, 0.0132], ["N", 0.5061, 0.3357, 0.0153], ["N", 0.6691, 0.6659, 0.0121], ["N", 0.8385, 0.9966, 0.0123], ["N", 0.6688, 0.1654, 0.0114], ["N", 0.834, 0.5022, 0.013], ["N", 0.0053, 0.8318, 0.0121], ["N", 0.9982, 0.3324, 0.0133], ["Ga", 0.1657, 0.6655, 0.0534], ["Ga", 0.3346, 0.9992, 0.0533], ["Ga", 0.1672, 0.1675, 0.054], ["Ga", 0.3337, 0.4998, 0.0536], ["Ga", 0.5018, 0.8337, 0.0529], ["Ga", 0.5014, 0.3344, 0.0543], ["Ga", 0.667, 0.6671, 0.0526], ["Ga", 0.8334, 0.9992, 0.0527], ["Ga", 0.6666, 0.1659, 0.0524], ["Ga", 0.8339, 0.5006, 0.0529], ["Ga", 0.0007, 0.8328, 0.0529], ["Ga", 0.9994, 0.3335, 0.0529], ["N", 0.0, 0.5, 0.0662], ["N", 0.1667, 0.8333, 0.0662], ["N", 0.0, 0.0, 0.0662], ["N", 0.1667, 0.3333, 0.0662], ["N", 0.3333, 0.6667, 0.0662], ["N", 0.3333, 0.1667, 0.0662], ["N", 0.5, 0.5, 0.0662], ["N", 0.6667, 0.8333, 0.0662], ["N", 0.5, 0.0, 0.0662], ["N", 0.6667, 0.3333, 0.0662], ["N", 0.8333, 0.6667, 0.0662], ["N", 0.8333, 0.1667, 0.0662], ["Ga", 0.0, 0.5, 0.1062], ["Ga", 0.1667, 0.8333, 0.1062], ["Ga", 0.0, 0.0, 0.1062], ["Ga", 0.1667, 0.3333, 0.1062], ["Ga", 0.3333, 0.6667, 0.1062], ["Ga", 0.3333, 0.1667, 0.1062], ["Ga", 0.5, 0.5, 0.1062], ["Ga", 0.6667, 0.8333, 0.1062], ["Ga", 0.5, 0.0, 0.1062], ["Ga", 0.6667, 0.3333, 0.1062], ["Ga", 0.8333, 0.6667, 0.1062], ["Ga", 0.8333, 0.1667, 0.1062], ["N", 0.1667, 0.6667, 0.1193], ["N", 0.3333, 1.0, 0.1193], ["N", 0.1667, 0.1667, 0.1193], ["N", 0.3333, 0.5, 0.1193], ["N", 0.5, 0.8333, 0.1193], ["N", 0.5, 0.3333, 0.1193], ["N", 0.6667, 0.6667, 0.1193], ["N", 0.8333, 1.0, 0.1193], ["N", 0.6667, 0.1667, 0.1193], ["N", 0.8333, 0.5, 0.1193], ["N", 0.0, 0.8333, 0.1193], ["N", 1.0, 0.3333, 0.1193], ["Ga", 0.1667, 0.6667, 0.1592], ["Ga", 0.3333, 1.0, 0.1592], ["Ga", 0.1667, 0.1667, 0.1592], ["Ga", 0.3333, 0.5, 0.1592], ["Ga", 0.5, 0.8333, 0.1592], ["Ga", 0.5, 0.3333, 0.1592], ["Ga", 0.6667, 0.6667, 0.1592], ["Ga", 0.8333, 1.0, 0.1592], ["Ga", 0.6667, 0.1667, 0.1592], ["Ga", 0.8333, 0.5, 0.1592], ["Ga", 0.0, 0.8333, 0.1592], ["Ga", 1.0, 0.3333, 0.1592], ["N", 0.0, 0.5, 0.1723], ["N", 0.1667, 0.8333, 0.1723], ["N", 0.0, 0.0, 0.1723], ["N", 0.1667, 0.3333, 0.1723], ["N", 0.3333, 0.6667, 0.1723], ["N", 0.3333, 0.1667, 0.1723], ["N", 0.5, 0.5, 0.1723], ["N", 0.6667, 0.8333, 0.1723], ["N", 0.5, 0.0, 0.1723], ["N", 0.6667, 0.3333, 0.1723], ["N", 0.8333, 0.6667, 0.1723], ["N", 0.8333, 0.1667, 0.1723], ["Ga", 0.0, 0.5, 0.2123], ["Ga", 0.1667, 0.8333, 0.2123], ["Ga", 0.0, 0.0, 0.2123], ["Ga", 0.1667, 0.3333, 0.2123], ["Ga", 0.3333, 0.6667, 0.2123], ["Ga", 0.3333, 0.1667, 0.2123], ["Ga", 0.5, 0.5, 0.2123], ["Ga", 0.6667, 0.8333, 0.2123], ["Ga", 0.5, 0.0, 0.2123], ["Ga", 0.6667, 0.3333, 0.2123], ["Ga", 0.8333, 0.6667, 0.2123], ["Ga", 0.8333, 0.1667, 0.2123], ["N", 0.1667, 0.6667, 0.2254], ["N", 0.3333, 1.0, 0.2254], ["N", 0.1667, 0.1667, 0.2254], ["N", 0.3333, 0.5, 0.2254], ["N", 0.5, 0.8333, 0.2254], ["N", 0.5, 0.3333, 0.2254], ["N", 0.6667, 0.6667, 0.2254], ["N", 0.8333, 1.0, 0.2254], ["N", 0.6667, 0.1667, 0.2254], ["N", 0.8333, 0.5, 0.2254], ["N", 0.0, 0.8333, 0.2254], ["N", 1.0, 0.3333, 0.2254], ["H", 0.3333, 1.0, 0.2463], ["H", 0.1667, 0.1667, 0.2463], ["H", 0.3333, 0.5, 0.2463], ["H", 0.5, 0.8333, 0.2463], ["H", 0.6667, 0.6667, 0.2463], ["H", 0.6667, 0.1667, 0.2463], ["H", 0.8333, 0.5, 0.2463], ["H", 0.0, 0.8333, 0.2463], ["H", 1.0, 0.3333, 0.2463], ["O", 0.76, 0.1657, 0.8039], ["O", 0.0629, 0.032, 0.964], ["O", 0.6307, 0.4634, 0.8607], ["Si", 0.3854, 0.1687, 0.898], ["O", 0.363, 0.8537, 0.6473], ["N", 0.7204, 0.5194, 0.6562], ["O", 0.7267, 0.2469, 0.8757], ["Ga", 0.9907, 0.8186, 0.6261], ["O", 0.5268, 0.2665, 0.8118], ["Si", 0.4201, 0.9422, 0.7291], ["O", 0.2579, 0.8862, 0.7361], ["Si", 0.6139, 0.0866, 0.8852], ["Ga", 0.6253, 0.4767, 0.8971], ["O", 0.1648, 0.9296, 0.829], ["O", 0.7247, 0.8313, 0.7342], ["O", 0.8184, 0.1466, 0.612], ["Ga", 0.5346, 0.6598, 0.8031], ["O", 0.2211, 0.8598, 0.9621], ["O", 0.5741, 0.9882, 0.8583], ["Si", 0.137, 0.0105, 0.8039], ["O", 0.9107, 0.1894, 0.6886], ["Ga", 0.2077, 0.206, 0.8531], ["Ga", 0.0886, 0.2417, 0.6782], ["O", 0.1579, 0.0644, 0.7291], ["O", 0.0647, 0.0265, 0.8663], ["O", 0.7181, 0.7103, 0.8069], ["Si", 0.8582, 0.3021, 0.6859], ["O", 0.64, 0.3253, 0.6106], ["Ga", 0.053, 0.0199, 0.9044], ["Si", 0.6164, 0.4326, 0.8285], ["O", 0.2012, 0.3226, 0.7088], ["O", 0.7254, 0.2594, 0.7057], ["O", 0.6523, 0.3587, 0.9623], ["N", 0.4861, 0.3216, 0.9166], ["O", 0.4824, 0.5309, 0.7191], ["O", 0.4748, 0.0875, 0.8957], ["Ga", 0.7096, 0.3027, 0.796], ["Si", 0.1436, 0.9327, 0.7459], ["Ga", 0.8262, 0.5011, 0.9467], ["Si", 0.8041, 0.6831, 0.6729], ["Ga", 0.0196, 0.1745, 0.951], ["O", 0.4839, 0.7091, 0.8889], ["O", 0.213, 0.0087, 0.7766], ["O", 0.6986, 0.8281, 0.9573], ["O", 0.2213, 0.18, 0.8149], ["Ga", 0.9756, 0.3178, 0.6289], ["O", 0.1416, 0.3145, 0.8659], ["Ga", 0.4857, 0.7921, 0.8565], ["Si", 0.1219, 0.5357, 0.6768], ["O", 0.8296, 0.6733, 0.9594], ["Ga", 0.2206, 0.0228, 0.9498], ["N", 0.142, 0.2915, 0.6112], ["N", 0.495, 0.7881, 0.8199], ["O", 0.0975, 0.8071, 0.8773], ["O", 0.6844, 0.0385, 0.9085], ["O", 0.9802, 0.4599, 0.6949], ["Ga", 0.3916, 0.3007, 0.7956], ["Si", 0.6808, 0.1996, 0.736], ["Ga", 0.3479, 0.5023, 0.6964], ["O", 0.7988, 0.463, 0.9093], ["O", 0.2404, 0.4857, 0.9085], ["O", 0.8222, 0.6634, 0.7044], ["O", 0.5378, 0.0401, 0.6091], ["Si", 0.2299, 0.7357, 0.6318], ["N", 0.3181, 0.1683, 0.6121], ["Si", 0.663, 0.0131, 0.6227], ["O", 0.8269, 0.3142, 0.6534], ["Ga", 0.6585, 0.9712, 0.8171], ["O", 0.2628, 0.6066, 0.6945], ["O", 0.1152, 0.6439, 0.6547], ["O", 0.152, 0.3327, 0.9648], ["Si", 0.1651, 0.1522, 0.6239], ["O", 0.9696, 0.5012, 0.9625], ["Ga", 0.4777, 0.1766, 0.6262], ["O", 0.0577, 0.1933, 0.9137], ["O", 0.2587, 0.663, 0.8694], ["Si", 0.1078, 0.3424, 0.8965], ["Si", 0.8565, 0.3891, 0.8866], ["Ga", 0.5794, 0.5617, 0.6453], ["O", 0.8546, 0.6647, 0.6088], ["O", 0.4837, 0.4611, 0.9643], ["O", 0.7921, 0.9509, 0.8358], ["O", 0.3144, 0.7616, 0.9191], ["O", 0.9456, 0.4513, 0.6102], ["O", 0.6619, 0.5565, 0.7563], ["Si", 0.8348, 0.8465, 0.8216], ["Si", 0.4798, 0.9812, 0.6658], ["O", 0.0457, 0.2126, 0.7668], ["Si", 0.0551, 0.8815, 0.8543], ["O", 0.8974, 0.784, 0.8449], ["O", 0.9608, 0.7971, 0.6615], ["O", 0.3128, 0.6737, 0.9663], ["O", 0.3593, 0.2159, 0.8683], ["Ga", 0.6675, 0.9895, 0.9437], ["O", 0.688, 0.7278, 0.6636], ["O", 0.6754, 0.6334, 0.9169], ["O", 0.9342, 0.4985, 0.8623], ["O", 0.7462, 0.3134, 0.7599], ["O", 0.8369, 0.1253, 0.9616], ["O", 0.7635, 0.4628, 0.8155], ["O", 0.1569, 0.8068, 0.6124], ["O", 0.8974, 0.8858, 0.9208], ["O", 0.4745, 0.1223, 0.6607], ["O", 0.4952, 0.8649, 0.7449], ["Ga", 0.797, 0.4493, 0.6323], ["O", 0.3766, 0.1826, 0.9659], ["O", 0.7199, 0.9435, 0.7805], ["O", 0.632, 0.0057, 0.655], ["O", 0.4515, 0.9353, 0.6972], ["O", 0.373, 0.3393, 0.76], ["O", 0.9733, 0.3627, 0.9011], ["O", 0.4697, 0.5238, 0.6125], ["O", 0.5127, 0.106, 0.739], ["Ga", 0.8034, 0.7149, 0.7379], ["O", 0.139, 0.1415, 0.6563], ["Si", 0.4946, 0.3348, 0.9508], ["Ga", 0.2854, 0.4622, 0.6312], ["Ga", 0.8652, 0.1364, 0.7747], ["Si", 0.5024, 0.5154, 0.7506], ["O", 0.9723, 0.9508, 0.8024], ["N", 0.4998, 0.9566, 0.9597], ["Ga", 0.0937, 0.6518, 0.8673], ["Si", 0.6593, 0.9116, 0.7485], ["O", 0.4912, 0.4667, 0.8171], ["O", 0.7447, 0.0901, 0.7416], ["Si", 0.3432, 0.8135, 0.9508], ["O", 0.2779, 0.6386, 0.6133], ["O", 0.9877, 0.8077, 0.7507], ["O", 0.6526, 0.8743, 0.6102], ["O", 0.3995, 0.4809, 0.6614], ["N", 0.2305, 0.0586, 0.9139], ["Ga", 0.175, 0.2266, 0.7411], ["N", 0.1227, 0.4072, 0.6562], ["Si", 0.3253, 0.6487, 0.899], ["O", 0.0345, 0.9967, 0.6105], ["O", 0.4537, 0.5999, 0.7705], ["Si", 0.7736, 0.7568, 0.9372]]}, "structure_after_r2scan": {"lattice_angstrom": [[9.567, 5.524, 0.0], [-9.567, 5.524, 0.0], [0.0, 0.0, 48.926]], "sites_fractional": [["Ga", 0.9895, 0.4958, 0.5734], ["Ga", 0.1653, 0.8316, 0.573], ["Ga", 0.0006, 0.9996, 0.5719], ["Ga", 0.1616, 0.3275, 0.573], ["Ga", 0.3246, 0.6626, 0.5745], ["Ga", 0.3287, 0.1687, 0.5739], ["Ga", 0.4946, 0.5016, 0.5758], ["Ga", 0.6619, 0.8351, 0.5745], ["Ga", 0.5, 0.0023, 0.5719], ["Ga", 0.6617, 0.333, 0.5728], ["Ga", 0.8321, 0.6663, 0.5721], ["Ga", 0.8313, 0.1656, 0.5728], ["N", 0.1594, 0.6626, 0.5607], ["N", 0.3314, 0.0001, 0.5608], ["N", 0.1638, 0.1645, 0.5587], ["N", 0.3279, 0.4993, 0.561], ["N", 0.4915, 0.8295, 0.5608], ["N", 0.4958, 0.3363, 0.5606], ["N", 0.6629, 0.6685, 0.5617], ["N", 0.8325, 0.9989, 0.5605], ["N", 0.6673, 0.1686, 0.5594], ["N", 0.8268, 0.4975, 0.5593], ["N", 0.0013, 0.8341, 0.5597], ["N", 0.9964, 0.3319, 0.5603], ["Ga", 0.1659, 0.6659, 0.5207], ["Ga", 0.333, 0.0004, 0.5206], ["Ga", 0.1668, 0.1666, 0.5198], ["Ga", 0.333, 0.5, 0.521], ["Ga", 0.4985, 0.8322, 0.5207], ["Ga", 0.4994, 0.3343, 0.5209], ["Ga", 0.6655, 0.6666, 0.5212], ["Ga", 0.8333, 0.9998, 0.5205], ["Ga", 0.6674, 0.1676, 0.52], ["Ga", 0.8325, 0.4993, 0.5201], ["Ga", 0.0005, 0.8336, 0.5201], ["Ga", 0.9997, 0.3332, 0.5205], ["N", 0.0, 0.5, 0.5073], ["N", 0.1667, 0.8333, 0.5073], ["N", 0.0, 0.0, 0.5073], ["N", 0.1667, 0.3333, 0.5073], ["N", 0.3333, 0.6667, 0.5073], ["N", 0.3333, 0.1667, 0.5073], ["N", 0.5, 0.5, 0.5073], ["N", 0.6667, 0.8333, 0.5073], ["N", 0.5, 0.0, 0.5073], ["N", 0.6667, 0.3333, 0.5073], ["N", 0.8333, 0.6667, 0.5073], ["N", 0.8333, 0.1667, 0.5073], ["Ga", 0.0, 0.5, 0.4673], ["Ga", 0.1667, 0.8333, 0.4673], ["Ga", 0.0, 0.0, 0.4673], ["Ga", 0.1667, 0.3333, 0.4673], ["Ga", 0.3333, 0.6667, 0.4673], ["Ga", 0.3333, 0.1667, 0.4673], ["Ga", 0.5, 0.5, 0.4673], ["Ga", 0.6667, 0.8333, 0.4673], ["Ga", 0.5, 0.0, 0.4673], ["Ga", 0.6667, 0.3333, 0.4673], ["Ga", 0.8333, 0.6667, 0.4673], ["Ga", 0.8333, 0.1667, 0.4673], ["N", 0.1667, 0.6667, 0.4542], ["N", 0.3333, 1.0, 0.4542], ["N", 0.1667, 0.1667, 0.4542], ["N", 0.3333, 0.5, 0.4542], ["N", 0.5, 0.8333, 0.4542], ["N", 0.5, 0.3333, 0.4542], ["N", 0.6667, 0.6667, 0.4542], ["N", 0.8333, 1.0, 0.4542], ["N", 0.6667, 0.1667, 0.4542], ["N", 0.8333, 0.5, 0.4542], ["N", 0.0, 0.8333, 0.4542], ["N", 1.0, 0.3333, 0.4542], ["Ga", 0.1667, 0.6667, 0.4142], ["Ga", 0.3333, 1.0, 0.4142], ["Ga", 0.1667, 0.1667, 0.4142], ["Ga", 0.3333, 0.5, 0.4142], ["Ga", 0.5, 0.8333, 0.4142], ["Ga", 0.5, 0.3333, 0.4142], ["Ga", 0.6667, 0.6667, 0.4142], ["Ga", 0.8333, 1.0, 0.4142], ["Ga", 0.6667, 0.1667, 0.4142], ["Ga", 0.8333, 0.5, 0.4142], ["Ga", 0.0, 0.8333, 0.4142], ["Ga", 1.0, 0.3333, 0.4142], ["N", 0.0, 0.5, 0.4011], ["N", 0.1667, 0.8333, 0.4011], ["N", 0.0, 0.0, 0.4011], ["N", 0.1667, 0.3333, 0.4011], ["N", 0.3333, 0.6667, 0.4011], ["N", 0.3333, 0.1667, 0.4011], ["N", 0.5, 0.5, 0.4011], ["N", 0.6667, 0.8333, 0.4011], ["N", 0.5, 0.0, 0.4011], ["N", 0.6667, 0.3333, 0.4011], ["N", 0.8333, 0.6667, 0.4011], ["N", 0.8333, 0.1667, 0.4011], ["Ga", 0.0, 0.5, 0.3611], ["Ga", 0.1667, 0.8333, 0.3611], ["Ga", 0.0, 0.0, 0.3611], ["Ga", 0.1667, 0.3333, 0.3611], ["Ga", 0.3333, 0.6667, 0.3611], ["Ga", 0.3333, 0.1667, 0.3611], ["Ga", 0.5, 0.5, 0.3611], ["Ga", 0.6667, 0.8333, 0.3611], ["Ga", 0.5, 0.0, 0.3611], ["Ga", 0.6667, 0.3333, 0.3611], ["Ga", 0.8333, 0.6667, 0.3611], ["Ga", 0.8333, 0.1667, 0.3611], ["N", 0.1667, 0.6667, 0.348], ["N", 0.3333, 1.0, 0.348], ["N", 0.1667, 0.1667, 0.348], ["N", 0.3333, 0.5, 0.348], ["N", 0.5, 0.8333, 0.348], ["N", 0.5, 0.3333, 0.348], ["N", 0.6667, 0.6667, 0.348], ["N", 0.8333, 1.0, 0.348], ["N", 0.6667, 0.1667, 0.348], ["N", 0.8333, 0.5, 0.348], ["N", 0.0, 0.8333, 0.348], ["N", 1.0, 0.3333, 0.348], ["H", 0.3333, 1.0, 0.3272], ["H", 0.1667, 0.1667, 0.3272], ["H", 0.3333, 0.5, 0.3272], ["H", 0.5, 0.8333, 0.3272], ["H", 0.6667, 0.6667, 0.3272], ["H", 0.6667, 0.1667, 0.3272], ["H", 0.8333, 0.5, 0.3272], ["H", 0.0, 0.8333, 0.3272], ["H", 1.0, 0.3333, 0.3272], ["Ga", 0.0009, 0.5005, 0.9985], ["Ga", 0.1741, 0.8316, 0.0009], ["Ga", 0.0118, 0.0048, 0.0011], ["Ga", 0.171, 0.3382, 0.0009], ["Ga", 0.3361, 0.6665, 0.0019], ["Ga", 0.3419, 0.172, 0.0041], ["Ga", 0.4996, 0.4986, 0.0007], ["Ga", 0.6721, 0.8319, 0.9981], ["Ga", 0.5037, 0.9971, 0.9976], ["Ga", 0.669, 0.3366, 0.001], ["Ga", 0.8363, 0.6698, 0.9993], ["Ga", 0.8376, 0.1664, 0.9996], ["N", 0.1658, 0.6645, 0.0139], ["N", 0.3394, 0.0004, 0.0133], ["N", 0.174, 0.1713, 0.0147], ["N", 0.337, 0.5019, 0.014], ["N", 0.5091, 0.8343, 0.0131], ["N", 0.5066, 0.3371, 0.0152], ["N", 0.6697, 0.6675, 0.0121], ["N", 0.8388, 0.9982, 0.0123], ["N", 0.6693, 0.1671, 0.0113], ["N", 0.8345, 0.5039, 0.0129], ["N", 0.0057, 0.8335, 0.012], ["N", 0.9988, 0.3342, 0.0132], ["Ga", 0.1657, 0.6656, 0.0533], ["Ga", 0.3347, 0.9995, 0.0533], ["Ga", 0.1673, 0.1678, 0.0539], ["Ga", 0.3336, 0.5001, 0.0535], ["Ga", 0.5018, 0.8338, 0.0528], ["Ga", 0.5014, 0.3345, 0.0542], ["Ga", 0.667, 0.6673, 0.0526], ["Ga", 0.8333, 0.9993, 0.0527], ["Ga", 0.6666, 0.1662, 0.0523], ["Ga", 0.8339, 0.5008, 0.0528], ["Ga", 0.0007, 0.833, 0.0529], ["Ga", 0.9995, 0.3338, 0.0528], ["N", 0.0, 0.5, 0.0662], ["N", 0.1667, 0.8333, 0.0662], ["N", 0.0, 0.0, 0.0662], ["N", 0.1667, 0.3333, 0.0662], ["N", 0.3333, 0.6667, 0.0662], ["N", 0.3333, 0.1667, 0.0662], ["N", 0.5, 0.5, 0.0662], ["N", 0.6667, 0.8333, 0.0662], ["N", 0.5, 0.0, 0.0662], ["N", 0.6667, 0.3333, 0.0662], ["N", 0.8333, 0.6667, 0.0662], ["N", 0.8333, 0.1667, 0.0662], ["Ga", 0.0, 0.5, 0.1062], ["Ga", 0.1667, 0.8333, 0.1062], ["Ga", 0.0, 0.0, 0.1062], ["Ga", 0.1667, 0.3333, 0.1062], ["Ga", 0.3333, 0.6667, 0.1062], ["Ga", 0.3333, 0.1667, 0.1062], ["Ga", 0.5, 0.5, 0.1062], ["Ga", 0.6667, 0.8333, 0.1062], ["Ga", 0.5, 0.0, 0.1062], ["Ga", 0.6667, 0.3333, 0.1062], ["Ga", 0.8333, 0.6667, 0.1062], ["Ga", 0.8333, 0.1667, 0.1062], ["N", 0.1667, 0.6667, 0.1193], ["N", 0.3333, 1.0, 0.1193], ["N", 0.1667, 0.1667, 0.1193], ["N", 0.3333, 0.5, 0.1193], ["N", 0.5, 0.8333, 0.1193], ["N", 0.5, 0.3333, 0.1193], ["N", 0.6667, 0.6667, 0.1193], ["N", 0.8333, 1.0, 0.1193], ["N", 0.6667, 0.1667, 0.1193], ["N", 0.8333, 0.5, 0.1193], ["N", 0.0, 0.8333, 0.1193], ["N", 1.0, 0.3333, 0.1193], ["Ga", 0.1667, 0.6667, 0.1592], ["Ga", 0.3333, 1.0, 0.1592], ["Ga", 0.1667, 0.1667, 0.1592], ["Ga", 0.3333, 0.5, 0.1592], ["Ga", 0.5, 0.8333, 0.1592], ["Ga", 0.5, 0.3333, 0.1592], ["Ga", 0.6667, 0.6667, 0.1592], ["Ga", 0.8333, 1.0, 0.1592], ["Ga", 0.6667, 0.1667, 0.1592], ["Ga", 0.8333, 0.5, 0.1592], ["Ga", 0.0, 0.8333, 0.1592], ["Ga", 1.0, 0.3333, 0.1592], ["N", 0.0, 0.5, 0.1723], ["N", 0.1667, 0.8333, 0.1723], ["N", 0.0, 0.0, 0.1723], ["N", 0.1667, 0.3333, 0.1723], ["N", 0.3333, 0.6667, 0.1723], ["N", 0.3333, 0.1667, 0.1723], ["N", 0.5, 0.5, 0.1723], ["N", 0.6667, 0.8333, 0.1723], ["N", 0.5, 0.0, 0.1723], ["N", 0.6667, 0.3333, 0.1723], ["N", 0.8333, 0.6667, 0.1723], ["N", 0.8333, 0.1667, 0.1723], ["Ga", 0.0, 0.5, 0.2123], ["Ga", 0.1667, 0.8333, 0.2123], ["Ga", 0.0, 0.0, 0.2123], ["Ga", 0.1667, 0.3333, 0.2123], ["Ga", 0.3333, 0.6667, 0.2123], ["Ga", 0.3333, 0.1667, 0.2123], ["Ga", 0.5, 0.5, 0.2123], ["Ga", 0.6667, 0.8333, 0.2123], ["Ga", 0.5, 0.0, 0.2123], ["Ga", 0.6667, 0.3333, 0.2123], ["Ga", 0.8333, 0.6667, 0.2123], ["Ga", 0.8333, 0.1667, 0.2123], ["N", 0.1667, 0.6667, 0.2254], ["N", 0.3333, 1.0, 0.2254], ["N", 0.1667, 0.1667, 0.2254], ["N", 0.3333, 0.5, 0.2254], ["N", 0.5, 0.8333, 0.2254], ["N", 0.5, 0.3333, 0.2254], ["N", 0.6667, 0.6667, 0.2254], ["N", 0.8333, 1.0, 0.2254], ["N", 0.6667, 0.1667, 0.2254], ["N", 0.8333, 0.5, 0.2254], ["N", 0.0, 0.8333, 0.2254], ["N", 1.0, 0.3333, 0.2254], ["H", 0.3333, 1.0, 0.2463], ["H", 0.1667, 0.1667, 0.2463], ["H", 0.3333, 0.5, 0.2463], ["H", 0.5, 0.8333, 0.2463], ["H", 0.6667, 0.6667, 0.2463], ["H", 0.6667, 0.1667, 0.2463], ["H", 0.8333, 0.5, 0.2463], ["H", 0.0, 0.8333, 0.2463], ["H", 1.0, 0.3333, 0.2463], ["O", 0.7612, 0.1787, 0.8041], ["O", 0.0626, 0.034, 0.964], ["O", 0.632, 0.4725, 0.8608], ["Si", 0.386, 0.1732, 0.8984], ["O", 0.3644, 0.857, 0.6477], ["N", 0.7223, 0.529, 0.6561], ["O", 0.7261, 0.2523, 0.8767], ["Ga", 0.9934, 0.8219, 0.6265], ["O", 0.5299, 0.2799, 0.8117], ["Si", 0.4195, 0.953, 0.7295], ["O", 0.2573, 0.899, 0.7361], ["Si", 0.6138, 0.092, 0.886], ["Ga", 0.6253, 0.4815, 0.8971], ["O", 0.1657, 0.9391, 0.8289], ["O", 0.7223, 0.8393, 0.7349], ["O", 0.8184, 0.1499, 0.6122], ["Ga", 0.5373, 0.6713, 0.8031], ["O", 0.2215, 0.863, 0.962], ["O", 0.5726, 0.996, 0.8589], ["Si", 0.1397, 0.0235, 0.8042], ["O", 0.9097, 0.1948, 0.6881], ["Ga", 0.2112, 0.2143, 0.8535], ["Ga", 0.0885, 0.247, 0.6785], ["O", 0.1547, 0.0753, 0.7295], ["O", 0.0661, 0.0342, 0.8663], ["O", 0.7225, 0.7274, 0.8056], ["Si", 0.8582, 0.3083, 0.6858], ["O", 0.642, 0.331, 0.6105], ["Ga", 0.0527, 0.0258, 0.9042], ["Si", 0.6188, 0.4438, 0.8285], ["O", 0.2005, 0.3311, 0.7089], ["O", 0.7257, 0.2675, 0.7055], ["O", 0.6533, 0.3625, 0.9622], ["N", 0.4867, 0.327, 0.9166], ["O", 0.4824, 0.5402, 0.7193], ["O", 0.4757, 0.0923, 0.8973], ["Ga", 0.7135, 0.3171, 0.7959], ["Si", 0.1424, 0.9443, 0.7463], ["Ga", 0.8271, 0.5053, 0.9465], ["Si", 0.8024, 0.6912, 0.6732], ["Ga", 0.0196, 0.1766, 0.9509], ["O", 0.4827, 0.7142, 0.8888], ["O", 0.2139, 0.0221, 0.7768], ["O", 0.6993, 0.8314, 0.9574], ["O", 0.2255, 0.1924, 0.8154], ["Ga", 0.9741, 0.3222, 0.6293], ["O", 0.1457, 0.3231, 0.8663], ["Ga", 0.4926, 0.8021, 0.8568], ["Si", 0.1226, 0.5412, 0.6765], ["O", 0.8306, 0.6769, 0.9593], ["Ga", 0.2208, 0.0267, 0.9497], ["N", 0.1428, 0.2944, 0.6111], ["N", 0.4968, 0.7979, 0.8202], ["O", 0.0954, 0.8126, 0.8771], ["O", 0.6851, 0.0408, 0.9087], ["O", 0.9812, 0.4658, 0.6947], ["Ga", 0.394, 0.3143, 0.7959], ["Si", 0.6809, 0.2098, 0.7359], ["Ga", 0.3477, 0.5085, 0.6965], ["O", 0.8006, 0.4705, 0.9093], ["O", 0.2418, 0.4916, 0.9092], ["O", 0.8217, 0.6737, 0.7049], ["O", 0.5385, 0.0442, 0.609], ["Si", 0.2319, 0.7402, 0.6318], ["N", 0.3192, 0.1717, 0.6122], ["Si", 0.6628, 0.0168, 0.623], ["O", 0.8263, 0.32, 0.6533], ["Ga", 0.6593, 0.9827, 0.8172], ["O", 0.2651, 0.615, 0.6936], ["O", 0.1138, 0.6472, 0.654], ["O", 0.1537, 0.3337, 0.9647], ["Si", 0.1661, 0.1565, 0.6241], ["O", 0.9698, 0.5038, 0.9622], ["Ga", 0.4801, 0.1837, 0.6266], ["O", 0.056, 0.1984, 0.9136], ["O", 0.2527, 0.663, 0.8697], ["Si", 0.1094, 0.3493, 0.8968], ["Si", 0.857, 0.3951, 0.8868], ["Ga", 0.5787, 0.5667, 0.646], ["O", 0.864, 0.6682, 0.6082], ["O", 0.4852, 0.4651, 0.9642], ["O", 0.7914, 0.9613, 0.8362], ["O", 0.313, 0.7671, 0.9189], ["O", 0.9458, 0.4541, 0.6099], ["O", 0.661, 0.5631, 0.7564], ["Si", 0.8371, 0.8602, 0.8215], ["Si", 0.4797, 0.9857, 0.6662], ["O", 0.0443, 0.2272, 0.7666], ["Si", 0.0554, 0.8891, 0.854], ["O", 0.8977, 0.794, 0.8445], ["O", 0.9597, 0.8058, 0.6616], ["O", 0.314, 0.6776, 0.9659], ["O", 0.3612, 0.2191, 0.8684], ["Ga", 0.668, 0.9922, 0.9438], ["O", 0.6851, 0.7344, 0.664], ["O", 0.6765, 0.6388, 0.9169], ["O", 0.9309, 0.5026, 0.862], ["O", 0.7481, 0.3239, 0.7598], ["O", 0.8372, 0.1289, 0.9615], ["O", 0.7664, 0.4783, 0.8151], ["O", 0.1614, 0.8129, 0.6123], ["O", 0.8972, 0.891, 0.9207], ["O", 0.4742, 0.1263, 0.6608], ["O", 0.4947, 0.8771, 0.7456], ["Ga", 0.798, 0.4572, 0.6327], ["O", 0.3775, 0.1862, 0.9657], ["O", 0.7204, 0.957, 0.7808], ["O", 0.6315, 0.0096, 0.6552], ["O", 0.4508, 0.942, 0.6976], ["O", 0.3724, 0.3502, 0.7604], ["O", 0.976, 0.3718, 0.901], ["O", 0.4699, 0.5274, 0.6124], ["O", 0.5127, 0.1177, 0.7387], ["Ga", 0.8026, 0.724, 0.7384], ["O", 0.1393, 0.1476, 0.6563], ["Si", 0.4956, 0.3386, 0.9507], ["Ga", 0.2848, 0.4638, 0.6316], ["Ga", 0.8646, 0.1501, 0.7749], ["Si", 0.5026, 0.5251, 0.7508], ["O", 0.9757, 0.9678, 0.803], ["N", 0.5002, 0.9601, 0.9595], ["Ga", 0.0899, 0.6557, 0.8677], ["Si", 0.6587, 0.9223, 0.7489], ["O", 0.4953, 0.4806, 0.8172], ["O", 0.7443, 0.1001, 0.7416], ["Si", 0.3433, 0.8174, 0.9506], ["O", 0.279, 0.6436, 0.6131], ["O", 0.9872, 0.819, 0.7513], ["O", 0.6524, 0.8786, 0.6101], ["O", 0.3987, 0.4838, 0.6616], ["N", 0.2298, 0.0646, 0.9139], ["Ga", 0.1749, 0.2384, 0.7417], ["N", 0.1226, 0.4117, 0.6561], ["Si", 0.3239, 0.6535, 0.8988], ["O", 0.0372, 0.0001, 0.6103], ["O", 0.4551, 0.611, 0.7706], ["Si", 0.7746, 0.7612, 0.9372]]}, "definitions": "The barrier for holes is the channel's valence edge less the insulator's, and that for electrons is the insulator's conduction edge less the channel's. By our own rule, the glass's valence edge passes over one filled level for every 20 anions, which in oxides usually puts it 0.2 to 0.7 eV under the highest, and with nitrogen can put it further. Its conduction edge passes over up to as many empty levels that are spread over fewer than ten atoms.", "run_times": ["r²SCAN and HSE06 on the channel's crystal (4 atoms): 11 s on 16 vCPUs (Intel Xeon).", "melt, quench and vibrations of the glass with PET-MAD, 6 runs (123 atoms): 1,172 to 3,433 s each on 4 vCPUs (AMD EPYC, Intel Xeon).", "r²SCAN relaxation of the glass in the DFT code, 6 runs (123 atoms): 211 to 495 s each on 16 vCPUs (AMD EPYC, Intel Xeon).", "levels of the glass in the DFT code, once with HSE06 and twice with dielectric-dependent PBE0, 6 runs (123 atoms): 395 to 811 s each on 16 vCPUs (AMD EPYC, Intel Xeon).", "melt and quench of the insulator on the channel with PET-MAD, 10 runs (305 atoms): 1,363 to 1,988 s each on 16 vCPUs (AMD EPYC).", "r²SCAN relaxation of the stack in the DFT code, 10 runs (395 atoms): 344 to 1,067 s each on 16 vCPUs (Intel Xeon)."]}